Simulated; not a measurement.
{"series": "The Σ31 (651)[-111] symmetric tilt boundary in fcc crystals", "what_changes": "the crystal", "about": "These values are gathered from the members' own records, and the series may have further members that aren't given here. A pair of members is compared in the methods that have both. The methods disagree on it if two put it in opposite orders, each by more than any stated margin, and it's otherwise too close to tell if one is within that margin. Signs are counted likewise. A percentage is null where the mean size is within the margin. Agreement between methods doesn't show that they're right.", "quantities": [{"quantity": "the boundary's energy, in J/m²", "methods_and_checks": ["DFT at 0 K in the DFT code, on the lowest form that a search with potentials found, but for any that was set aside. r²SCAN relaxed it, and PBEsol and RPBE are single points, scaled to their own bulk volumes. The parted faces keep the boundary's repeat, with no larger reconstruction, and may keep part of the boundary. This sort missed its lab check, of clean boundaries in metals. The median of three of our higher-energy boundaries stood for a polycrystal. The energies were measured hot, and ours are at 0 K. Works of separation are unchecked."], "members": [{"member": "Al", "r²SCAN": 0.545, "PBEsol": 0.449, "RPBE": 0.398}, {"member": "Cu", "r²SCAN": 0.793, "PBEsol": 0.825, "RPBE": 0.645}, {"member": "Ir", "r²SCAN": 1.796, "PBEsol": 1.925, "RPBE": 1.634}, {"member": "Rh", "r²SCAN": 1.428, "PBEsol": 1.57, "RPBE": 1.284}], "agreement": {"margin": 0.02, "all methods": {"on_each_member's_sign": {"agree": 4, "disagree": 0}, "on_each_pair's_order": {"agree": 6, "disagree": 0}}, "PBEsol against r²SCAN": {"on_each_member's_sign": {"agree": 4, "disagree": 0}, "on_each_pair's_order": {"agree": 6, "disagree": 0}, "mean_difference": 0.0518, "mean_absolute_difference_as_percent_of_the_mean_size": 8.7, "mean_absolute_difference_in_changes_between_members_as_percent_of_their_mean_size": 18.5}, "RPBE against r²SCAN": {"on_each_member's_sign": {"agree": 4, "disagree": 0}, "on_each_pair's_order": {"agree": 6, "disagree": 0}, "mean_difference": -0.15, "mean_absolute_difference_as_percent_of_the_mean_size": 13.2, "mean_absolute_difference_in_changes_between_members_as_percent_of_their_mean_size": 1.3}}}, {"quantity": "the work of separation, in J/m²", "methods_and_checks": ["DFT at 0 K in the DFT code, on the lowest form that a search with potentials found, but for any that was set aside. r²SCAN relaxed it, and PBEsol and RPBE are single points, scaled to their own bulk volumes. The parted faces keep the boundary's repeat, with no larger reconstruction, and may keep part of the boundary. This sort missed its lab check, of clean boundaries in metals. The median of three of our higher-energy boundaries stood for a polycrystal. The energies were measured hot, and ours are at 0 K. Works of separation are unchecked."], "members": [{"member": "Al", "r²SCAN": 1.69, "PBEsol": 1.87, "RPBE": 1.41}, {"member": "Cu", "r²SCAN": 2.97, "PBEsol": 3.13, "RPBE": 2.08}, {"member": "Ir", "r²SCAN": 4.51, "PBEsol": 4.82, "RPBE": 3.65}, {"member": "Rh", "r²SCAN": 3.95, "PBEsol": 4.3, "RPBE": 3.1}], "agreement": {"margin": 0.04, "all methods": {"on_each_member's_sign": {"agree": 4, "disagree": 0}, "on_each_pair's_order": {"agree": 6, "disagree": 0}}, "PBEsol against r²SCAN": {"on_each_member's_sign": {"agree": 4, "disagree": 0}, "on_each_pair's_order": {"agree": 6, "disagree": 0}, "mean_difference": 0.25, "mean_absolute_difference_as_percent_of_the_mean_size": 7.6, "mean_absolute_difference_in_changes_between_members_as_percent_of_their_mean_size": 7.4}, "RPBE against r²SCAN": {"on_each_member's_sign": {"agree": 4, "disagree": 0}, "on_each_pair's_order": {"agree": 6, "disagree": 0}, "mean_difference": -0.72, "mean_absolute_difference_as_percent_of_the_mean_size": 22.0, "mean_absolute_difference_in_changes_between_members_as_percent_of_their_mean_size": 19.5}}}, {"quantity": "the excess volume, in Å³/Å²", "methods_and_checks": ["DFT at 0 K in the DFT code, on the lowest form that a search with potentials found, but for any that was set aside. r²SCAN relaxed it, and PBEsol and RPBE are single points, scaled to their own bulk volumes. The parted faces keep the boundary's repeat, with no larger reconstruction, and may keep part of the boundary. This sort missed its lab check, of clean boundaries in metals. The median of three of our higher-energy boundaries stood for a polycrystal. The energies were measured hot, and ours are at 0 K. Works of separation are unchecked."], "members": [{"member": "Al", "r²SCAN": 0.33}, {"member": "Cu", "r²SCAN": 0.24}, {"member": "Ir", "r²SCAN": 0.33}, {"member": "Rh", "r²SCAN": 0.28}]}]}